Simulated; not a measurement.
{"formula": "CsK2AuO", "space_group": "P4/mmm", "property": "spin–orbit splittings at the band edges", "method": {"name": "r²SCAN with spin–orbit coupling", "program": "dft", "known_error": "In our tests on 11 semiconductors with no atom heavier than tellurium, r²SCAN's split-off energies were typically 5% under the measured ones (in Carrier and Wei, arXiv:cond-mat/0403409), while its gaps are usually too narrow, and its spin splittings have had only one test against measurement (Sakano et al., arXiv:1205.3005)."}, "notes": ["The bands, and so the gap, were made self-consistent with spin–orbit coupling, with no atom moved.", "The crystal has an inversion, which with time reversal keeps every level twofold, so no band's spins are split.", "The ground state's gap with the coupling is from another run, whose band edges were sought in another way."], "caution": "The crystal's structure or ground state is in some doubt; see the notes after the results.", "structure": {"cell": {"a": 5.204, "c": 5.735}, "sites": [["Cs", "1a", 0, 0, 0], ["K", "2e", 0, 0.5, 0.5], ["Au", "1c", 0.5, 0.5, 0], ["O", "1b", 0, 0, 0.5]], "relaxed_in": "r²SCAN+rVV10", "starting_structure": "a calculated one from the Alexandria database"}, "values": {"r²SCAN_gap_without_the_coupling_eV": 0.13, "r²SCAN_gap_with_the_coupling_eV": 0.09, "valence_top_at": "Γ", "conduction_bottom_at": "Z", "valence_spin_splitting_meV": 0, "valence_spin_splitting_coefficient_α_eV_Å": 0, "conduction_spin_splitting_meV": 0, "conduction_spin_splitting_coefficient_α_eV_Å": 0}, "ground_state": {"method": "r²SCAN+rVV10", "program": "dft", "energy_above_hull_meV_per_atom": 74, "magnetic_order": "none"}, "notes_on_the_results": {"notes": ["Without the coupling, neither edge is a threefold level that lies clear of the other bands, so no split-off energy is given.", "The remaining notes are on the crystal's structure and ground state.", "In r²SCAN+rVV10, a gap as narrow as this crystal's is often half the real one, or less.", "Spin–orbit coupling takes the ground state's density of states at the Fermi level from 0.00 to 0.06 per eV per atom."]}, "run_times": {"this_property": ["r²SCAN single point, 2 runs (5 atoms): 6 s (54 k-points) and 10 s (250 k-points) on 4 vCPUs (Intel Xeon).", "r²SCAN single point with band energies, 3 runs (5 atoms, 150 k-points): from 9 s (bands at 24 k-points) to 11 s (bands at 98 k-points) on 4 vCPUs (Intel Xeon), summing to 29 s.", "r²SCAN+SOC single point with band energies (5 atoms, 5×5×5 k-mesh, with a search for the band edges over many further k-points): 7 s on 16 vCPUs (Intel Xeon).", "Together these used 4.9 vCPU-minutes."]}}